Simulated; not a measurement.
{"formula": "Tl4VCl7", "space_group": "C2/m", "property": "effective masses", "method": {"name": "r²SCAN+U+rVV10 without spin–orbit coupling or phonons, as the bare bands' conductivity masses, averaged over each edge's carriers at 300 K", "program": "The DFT code and BoltzTraP2 26.3.1"}, "notes": ["A carrier's mass is the harmonic mean over directions.", "The distance to the next band is the least at one k-point, among the states within 0.1 eV of the edge.", "The masses are averaged over magnetic domains.", "The moments are held in their order, which a real crystal may have lost at 300 K. Another order, even of nearly the same energy, can halve or double a heavy mass.", "Values are capped at 50 mₑ. A heavier mass is only rough, and the interpolation's noise can make it far too light.", "These masses can depend strongly on the U, and with the same U two codes differed by a quarter in one of our tests. Real carriers in such a crystal may hop as small polarons, which are left out.", "The remaining notes are on the crystal's structure and ground state.", "In our tests on five chlorides and bromides, the gap in r²SCAN with a U was up to 1.5 eV too narrow.", "r²SCAN+U+rVV10 can choose the wrong magnetic order, or give one to a crystal that really has none."], "caution": "Some of these results are doubtful; see the notes after them.", "values": {"electron_mass_mₑ": 48, "electron_masses_by_direction_mₑ": {"along c": 23, "along b": "over 50", "normal to the bc plane": "over 50"}, "electron_density_of_states_mass_mₑ": 12, "effective_density_of_conduction_states_at_300_K_per_cm3": 1.1e+21, "distance_to_the_next_conduction_band_of_its_spin_eV": 1.13, "hole_mass_mₑ": 1.6, "hole_masses_by_direction_mₑ": {"at 33° from [101]": 1.1, "along b": 2.0, "at 19° from [10−1]": 2.2}, "hole_density_of_states_mass_mₑ": 2.4, "effective_density_of_valence_states_at_300_K_per_cm3": 9.5e+19, "distance_to_the_next_valence_band_of_its_spin_eV": 0.14}, "structure": {"cell": {"a": 19.979, "b": 4.918, "c": 7.179, "beta": 104.04}, "sites": [["Tl", "4i", 0.3169, 0, 0.7627], ["Tl", "4i", 0.4212, 0, 0.3567], ["V", "2a", 0, 0, 0], ["Cl", "2b", 0, 0.5, 0], ["Cl", "4i", 0.061, 0, 0.3258], ["Cl", "4i", 0.1073, 0, 0.9138], ["Cl", "4i", 0.2752, 0, 0.3134]], "relaxed_in": "r²SCAN+U+rVV10 (U = 1 eV on V)", "starting_structure": "a calculated one from the Alexandria database"}, "ground_state": {"method": "r²SCAN+U+rVV10", "program": "dft", "energy_above_hull_meV_per_atom": 40, "magnetic_order": "antiferromagnetic"}, "notes_on_the_results": {"notes": ["Electrons: 22.8 mₑ along c, 61 along b and 480 normal to the bc plane, with a harmonic mean of 48.0. Their density-of-states mass, with all bands and valleys, is 12.5 mₑ. At the edge's own wavevector, the next band of its spin lies 1.18 eV higher. Among the states within 0.1 eV of the edge, that vertical distance falls to about 1.13 eV.", "The gap of these bands, 1.14 eV, is well under HSE06's, 2.07, but HSE06 can overstate the gaps of such compounds, so either may be the nearer.", "The magnetic cell is twice as large as the crystal's primitive cell. That folds the bands, so the next band can be the same one, brought from another wavevector."], "on_the_method": {"known_error": "We have no test on magnets or on bands as narrow as its electrons', whose masses depend strongly on the functional and the U, and whose real carriers often hop as small polarons."}}, "run_times": {"this_property": ["r²SCAN+U+rVV10 single point with band energies, 6 runs (24 atoms, 60 k-points, spin-polarised): from 18 s (bands at 2 k-points) to 4.0 min (bands at 320 k-points) on 16 vCPUs, summing to 12 min.", "BoltzTraP2, band interpolation and Boltzmann transport (24 atoms, 10 bands, 544 irreducible k-points): 6 s on 4 vCPUs (AMD EPYC).", "Together these used 3.1 vCPU-hours."]}}